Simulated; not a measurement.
{"formula": "VPd6Sn", "space_group": "P4/mmm", "property": "orbital make-up of the electronic states", "method": {"name": "r²SCAN, with Löwdin's projections of the states", "program": "our DFT code", "known_error": "In our tests on 61 crystals, our DFT code and VASP agreed within 0.05 eV on a centre and 1 point on a share nine times in ten, but another choice of orbitals often changes a share by 10 to 60% of itself, and typically moves a centre by 0.1 eV, or by 0.3 for an early metal's d and 0.7 for a metal's p."}, "notes": ["Our DFT code projects the states on free atoms' orbitals, made orthogonal by Löwdin's method, and our own script averages over energy, so counts and shares are approximate.", "A shell's centre is the mean energy of the middle 80% of its filled states, over all its element's atoms, and its marks are the means around their 10% and 90% points. Its count includes its share of the bonds, so a formally empty shell has one too.", "Energies are from the Fermi level, and states are counted down to −12 eV, or −17 for V 3d, Sn 5s and Sn 5p. A shell may have gaps between its marks, so its centre is a mean and needn't be a level. Weight in a distant band can pull a mark far out, and the centre too.", "Densities of states are of both spins, and are converged to about 5%, except beside narrow peaks and in dips. Those at the Fermi level are averaged over about 0.1 eV, so beside a steep edge they take in its tail.", "The rest of the states lies in shells that aren't named, such as most elements' outer s, or in no orbital, as between the atoms. Most metals' empty p shells aren't projected on, so their neighbours' counts and shares take in part of that weight.", "These states are calculated without spin–orbit coupling, which would split Sn 5p.", "The remaining notes are on the crystal's structure and ground state.", "r²SCAN can give a metal moments that are too large, or that the real one lacks, and can choose the wrong order."], "values": {"filled_shells": {"V 3d": {"electrons_per_atom": 3.6, "centre_eV": -2.0, "lower_mark_eV": -4.6, "upper_mark_eV": -0.3}, "Pd 4d": {"electrons_per_atom": 9.3, "centre_eV": -3.04, "lower_mark_eV": -4.9, "upper_mark_eV": -1.1}, "Sn 5s": {"electrons_per_atom": 1.4, "centre_eV": -7.77, "lower_mark_eV": -9.8, "upper_mark_eV": -1.3}, "Sn 5p": {"electrons_per_atom": 2.4, "centre_eV": -4.45, "lower_mark_eV": -6.1, "upper_mark_eV": -1.4}}, "states_at_the_fermi_level_per_eV_per_atom": 0.39, "mean_states_per_eV_per_atom_in_ranges_from_the_fermi_level": {"−1.5 to 0 eV": 0.94, "−0.3 to 0 eV": 0.5, "0 to 0.3 eV": 0.51, "0 to 1.5 eV": 0.6}, "shares_at_the_fermi_level_percent": {"V 3d": 38, "Pd 4d": 38, "Sn 5p": 11, "Sn 5s": 1, "the rest": 13}, "states_at_the_fermi_level_per_eV_per_atom_of_its_element": {"V 3d": 1.18, "Pd 4d": 0.2, "Sn 5s": 0.041, "Sn 5p": 0.33}}, "structure": {"cell": {"a": 3.943, "c": 7.871}, "sites": [["V", "1a", 0, 0, 0], ["Pd", "1c", 0.5, 0.5, 0], ["Pd", "1d", 0.5, 0.5, 0.5], ["Pd", "4i", 0, 0.5, 0.2408], ["Sn", "1b", 0, 0, 0.5]], "relaxed_in": "r²SCAN", "starting_structure": "a calculated one from the Alexandria database"}, "ground_state": {"method": "r²SCAN", "program": "our DFT code", "energy_above_hull_meV_per_atom": 3, "magnetic_order": "antiferromagnetic"}, "notes_on_the_results": {"notes": ["Within 1.5 eV of the Fermi level the density of states, per eV and atom and averaged over about 0.1 eV, is highest (1.49) at the lower end of that range. Within 1.5 eV of the Fermi level it is lowest (0.37) at −0.05 eV."]}, "run_times": {"this_property": ["Our DFT code, r²SCAN single point with density of states (16 atoms, 245 k-points, 1,296-point k-mesh for the density of states, spin-polarised): 89 s on 16 vCPUs (AMD EPYC)."]}}